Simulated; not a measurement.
{"formula": "AgAsSe2", "space_group": "R-3m", "property": "relaxed structure and ground state", "method": {"name": "PBEsol", "program": "dft", "in_general": "The crystal is relaxed with density functional theory in a plane-wave PAW code, using PBEsol, a GGA functional, with spin. DFT starts from a learned potential's guess (PET-MAD or PET-OMat) where that lies near the starting structure, and from the starting structure too where the guess goes far. A few collinear magnetic orders are tried wherever a moment survives, and the relaxation keeps the starting symmetry unless such an order lowers it. All this is at 0 K, for perfectly ordered crystals, without zero-point energy, spin–orbit coupling, a Hubbard U or long-range dispersion forces."}, "structure": {"cell": {"a": 3.865, "c": 19.063}, "sites": [["Ag", "3a", 0, 0, 0], ["As", "3b", 0, 0, 0.5], ["Se", "6c", 0, 0, 0.2474]], "relaxed_in": "PBEsol", "starting_structure": "a measured one from the Crystallography Open Database", "before_relaxation": {"space_group": "R-3m", "cell": {"a": 3.915, "c": 20.376}, "sites": [["Ag", "3a", 0, 0, 0], ["As", "3b", 0, 0, 0.5], ["Se", "6c", 0, 0, 0.24]]}}, "values": {"volume_Å3_per_atom": 20.55, "density_g_per_cm3": 6.88, "formation_energy_eV_per_atom": -0.09, "band_gap_eV": 0.0, "magnetic_order": "none"}, "measured": ["Measured at an unlisted temperature: a = 3.915 Å and c = 20.376 Å (Izvestiya Vysshikh Uchebnykh Zavedenii, Khimiya i Khimicheskaya Tekhnologiya 28, 7, 1985; COD 1509200). The relaxed volume is 8.8% smaller. In the measured cell, the relaxed fractional coordinates put every atom within 0.16 Å of its measured place. One Ag atom's 6 nearest Se in the measured crystal lie at a mean of 2.95 Å, and in the relaxed one the same atoms lie at a mean of 2.77 Å. Either the calculation or the measurement may be at fault, since published coordinates are often much less sure than the cell."], "notes_on_the_results": {"notes": ["Relaxed AgAsSe₂: space group R-3m, 4 atoms in the primitive cell, 20.55 Å³ per atom, 6.88 g/cm³", "Neighbours: Ag has 6 Se at 2.77 Å [AgSe₆ octahedron]. As has 6 Se at 2.71 Å [AsSe₆ octahedron]. Se has 3 As at 2.71 Å and 3 Ag at 2.77 Å. The shortest Ag–Ag distance is 3.86 Å.", "Formation energy: −0.090 eV per atom, from fcc Ag (space group Fm-3m), grey As (space group R-3m) and trigonal Se (space group P3_121).", "Magnetism: no moments. No lower state came from starting with parallel spins.", "Band gap (PBEsol): none, as the valence and conduction bands overlap, by at least 0.25 eV. The density of states at the Fermi level, averaged over about 0.1 eV, is 0.16 per eV per atom."]}, "run_times": {"this_calculation": ["PBEsol single point, 4 runs (4 atoms): from 2 s (500 k-points, light settings) to 7 s (500 k-points, spin-polarised, light settings) on 4 vCPUs, summing to 20 s.", "PBEsol relaxation (4 atoms, 500 k-points, 8 steps): 26 s on 4 vCPUs (Intel Xeon).", "PBEsol relaxation (4 atoms, 2,916 k-points, 5 steps): 13 s on 16 vCPUs (AMD EPYC).", "PBEsol single point with band energies, 4 runs (4 atoms, 500 k-points): from 5 s (bands at 53 k-points) to 32 s (bands at 838 k-points) on 4 vCPUs (Intel Xeon), summing to 50 s.", "Together these used 9.9 vCPU-minutes."]}}